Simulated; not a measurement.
{"formula": "La6Ti3O5Se9", "space_group": "C2/m", "property": "surface energy and work function", "of": {"face": "(1 0 0)", "terminations": ["Se, with Se at 0.09 Å and La at 0.93 Å beneath it as cut", "LaSe2, with La at 0.13 Å beneath it as cut"]}, "method": {"name": "r²SCAN on a slab", "program": "dft", "known_error": "In our r²SCAN tests on four faces of Fe and Ni, work functions were 0.25 to 1.0 eV too low, and Fe's mean surface energy matched measurement; other magnets' are untested."}, "notes": ["The slab was started in the crystal's magnetic order, and no other was tried at the face.", "The surface stress is rough: in our test on one face of a metal, it went from 0.8 to 1.9 N/m with the mesh and the thickness.", "The moments are sizes, for each element's outermost atoms, however deep those lie. Each is within a sphere whose radius is about 0.4 of its atom's shortest bond, so a change in that bond at the face changes the value by that alone.", "The cut breaks 13.5 La–Se (3.14 to 3.74 Å) bonds per nm², for the two new faces together.", "The slab's two sides differ, so its energy and stress are their means, and any pair of numbers is in the order of the terminations.", "The slab is bare and stoichiometric. A learned potential (PET-OMat) chose its cut and starting positions, from which r²SCAN relaxed it, with its middle held. A reconstruction may have been missed, and no other thickness was tried.", "The remaining notes are on the crystal's structure and ground state.", "Without a U, r²SCAN can turn an insulating sulfide or selenide with moments into a metal, as r²SCAN did GaV₄S₈ in our tests, though most such metals had no gap in HSE06 either.", "r²SCAN can give a metal moments that are too large, or that the real one lacks, and can choose the wrong order."], "structure": {"cell": {"a": 44.347, "b": 3.981, "c": 11.156, "beta": 96.85}, "sites": [["La", "4i", 0.0371, 0, 0.7451], ["La", "4i", 0.1375, 0, 0.6555], ["La", "4i", 0.2883, 0, 0.9937], ["La", "4i", 0.289, 0, 0.541], ["La", "4i", 0.3879, 0, 0.9831], ["La", "4i", 0.4597, 0, 0.7478], ["Ti", "2a", 0, 0, 0], ["Ti", "2d", 0, 0.5, 0.5], ["Ti", "4i", 0.1423, 0, 0.3465], ["Ti", "4i", 0.2307, 0, 0.7402], ["O", "4i", 0.0126, 0, 0.1723], ["O", "4i", 0.1726, 0, 0.4666], ["O", "4i", 0.2324, 0, 0.9176], ["O", "4i", 0.2346, 0, 0.5705], ["O", "4i", 0.4887, 0, 0.3293], ["Se", "4i", 0.0401, 0, 0.4737], ["Se", "4i", 0.0909, 0, 0.1893], ["Se", "4i", 0.1559, 0, 0.9411], ["Se", "4i", 0.2283, 0, 0.2353], ["Se", "4i", 0.3099, 0, 0.2828], ["Se", "4i", 0.3368, 0, 0.7725], ["Se", "4i", 0.3858, 0, 0.5469], ["Se", "4i", 0.4071, 0, 0.2504], ["Se", "4i", 0.4602, 0, 0.0289]], "relaxed_in": "r²SCAN", "starting_structure": "a calculated one from the Materials Project", "slab": {"atoms": 46, "thickness_A": 22.0, "surface_cell": {"a": 3.98, "b": 11.16, "gamma": 90.0}}}, "values": {"mean_surface_energy_J_per_m2": 0.76, "work_function_eV": [6.25, 2.16], "mean_tensile_surface_stress_averaged_over_directions_N_per_m": 0.1, "outer_atoms_move_out_from_slab_middle_A": [{"Se": -0.1}, {"Se": 0.15, "La": -0.26}], "moment_within_spheres_of_topmost_atoms_μB": [{"Ti": 0.0}, {"Ti": 0.71}], "their_moment_within_spheres_in_the_crystal_μB": [{"Ti": 0.15}, {"Ti": 0.52}]}, "ground_state": {"method": "r²SCAN", "program": "dft", "energy_above_hull_meV_per_atom": 9, "magnetic_order": "ferrimagnetic", "kind_of_order_is_decided_in_this_method": false}, "notes_on_the_results": {"notes": ["Another cut of this face gives 0.69 J/m², as the mean of its two sides.", "The remaining notes are on the crystal's structure and ground state.", "The magnetic order is undecided, since a search that included doubled cells couldn't be completed, and an order in one may lie lower. Within the cell too, the lowest states are too close to rank with confidence."]}, "run_times": {"this_property": ["The learned potential PET-OMat, first guess at the structure, which DFT may not use (46 atoms): 14 s on 4 vCPUs (Intel Xeon).", "The learned potential PET-OMat, screening and relaxations of candidate slabs, 3 runs (at most 96 atoms): from 3.4 min (1 face) to 8.8 min (10 faces) on 16 vCPUs, summing to 16 min.", "r²SCAN relaxation in a fixed cell, 2 runs (46 atoms, spin-polarised, cell with vacuum): 5.5 min (40 k-points, 6 steps) and 6.8 min (20 k-points, 7 steps) on 16 vCPUs (AMD EPYC).", "r²SCAN relaxation in a fixed cell, 3 runs (92 atoms, 20 k-points, spin-polarised, cell with vacuum): from 9.9 min (7 steps) to 15 min (6 steps) on 32 vCPUs (AMD EPYC), summing to 35 min.", "r²SCAN single point, 6 runs (spin-polarised): from 4.8 min (46 atoms, 70 k-points, cell with vacuum) to 12 min (92 atoms, 105 k-points) on 16 vCPUs, summing to 43 min.", "r²SCAN single point, 3 runs (92 atoms, spin-polarised, cell with vacuum): from 7.7 min (35 k-points) to 30 min (42 k-points) on 32 vCPUs, summing to 58 min.", "Together these used 68 vCPU-hours.", "These runs were for 5 cuts of its faces together."]}}